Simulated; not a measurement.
{"formula": "Cs2SnSe2S", "space_group": "C2/m", "property": "refractive index and optical absorption", "method": {"name": "r²SCAN+rVV10 by independent particles, moved to HSE06's gap, without excitons, local fields, phonons or spin–orbit coupling", "program": "dft", "known_error": "In our tests on 54 crystals with direct gaps over 1.2 eV, it missed the refractive index measured below the gap by 3% on average, while Abbe numbers were about a quarter too high, and absorption near the edge was often only half the measured."}, "notes": ["The onsets share the error of HSE06's gap. In our tests on 150 semiconductors to which it gave 1 to 4 eV, HSE06 missed the measured gap by 0.3 eV on average, and was up to about 1 eV too narrow in ionic ones.", "The remaining notes are on the crystal's structure and ground state.", "The gap in r²SCAN+rVV10 is typically 20 to 30% too narrow, by our tests."], "values": {"refractive_index_at_long_wavelengths": 2.04, "electronic_permittivity": 4.16, "refractive_index_at_589_nm": 2.14, "refractive_index_at_589_nm_by_polarisation": {"along b": 2.01, "at 59° from c": 2.17, "at 24° from a": 2.24}, "birefringence_at_long_wavelengths": 0.184, "birefringence_at_589_nm": 0.233, "abbe_number": 13, "onset_of_direct_absorption_at_1_per_μm_eV": 3.2, "onset_above_band_gap_eV": 0.2, "onset_of_direct_absorption_at_10_per_μm_eV": 3.54, "direct_absorption_at_589_nm_per_μm": 0, "efficiency_of_an_ideal_solar_cell_0.5_μm_thick_by_direct_absorption_percent": 2.7}, "structure": {"cell": {"a": 14.584, "b": 7.39, "c": 10.487, "beta": 125.62}, "sites": [["Cs", "4i", 0.0826, 0, 0.3541], ["Cs", "4i", 0.297, 0, 0.1773], ["Sn", "4i", 0.3818, 0, 0.8129], ["Se", "4i", 0.1953, 0, 0.7662], ["Se", "4i", 0.3925, 0, 0.5868], ["S", "4g", 0, 0.254, 0]], "relaxed_in": "r²SCAN+rVV10", "starting_structure": "a calculated one, made by putting other elements into a structure from the Materials Project or the Crystallography Open Database and relaxing it with the learned potential PET-OMat"}, "ground_state": {"method": "r²SCAN+rVV10", "program": "dft", "energy_above_hull_meV_per_atom": 0, "magnetic_order": "none"}, "notes_on_the_results": {"notes": ["Every transition is moved up by 0.60 eV, which makes the least direct gap 3.00 eV, as in HSE06. That is also its band gap.", "The transition across r²SCAN+rVV10's least direct gap, at Γ, is forbidden or nearly so: its Kane energy 2|p|²/m is under 0.01 eV. The first transition at that point whose mean Kane energy is 1 eV or more lies 0.18 eV higher.", "Some polarisation reaches 1 per μm at 3.17 eV, and at 3.28 eV all of them do, a spread of 0.11 eV. The first polarisation lies perpendicular to the bc plane and the last at 10° from c, 82° apart.", "Up to 10 eV, the mean ε₂, smoothed by 0.1 eV, has peaks of 2.9 at 4.4 eV, 5.9 at 5.5 eV, 7.0 at 6.6 eV and 6.3 at 7.4 eV.", "Sunlight (AM1.5G) offers 1.9 mA/cm² above the band gap of 3.00 eV, of which a film 500 nm thick on a mirror, with no reflection at its front, absorbs 1.1. With only the radiative loss of a perfect absorber with that gap, a film's efficiency would be 2.7%."]}, "run_times": {"this_property": ["HSE06 single point with band energies (12 atoms, 3×3×3 k-mesh, bands at 5 k-points): 24 s on 16 vCPUs (Intel Xeon).", "r²SCAN+rVV10 single point with independent-particle optics (12 atoms, 45 k-points, 148 bands, k·p interpolation between the k-points): 80 s on 4 vCPUs (AMD EPYC).", "r²SCAN+rVV10 single point with independent-particle optics (12 atoms, 45 k-points, 1 k-point for the optics, 26 empty bands): 42 s on 4 vCPUs (AMD EPYC).", "Together these used 15 vCPU-minutes."]}}